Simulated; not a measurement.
{"film": "amorphous In–Ga–Zn oxide (In:Ga:Zn = 2:1:2)", "defect": "an added H₂ molecule", "series": "H₂ molecules in amorphous In–Ga–Zn oxide (In:Ga:Zn = 2:1:2), from site to site", "method": "Plane-wave PAW DFT in our DFT code, at the one k-point (¼, ¼, ¼) and at the film's own fixed lattice. r²SCAN found the structures, with the middle of a smooth cutoff at 330 eV in the searches and then at 540 eV. HSE06, DD-PBE0 and HISS are single points at those structures, at 510 eV. DD-PBE0 has 1/ε∞ = 0.265 of exact exchange, by the film's calculated ε∞, and HISS is a double range-separated hybrid. An even number of electrons was relaxed without spin, and then tested for a lower magnetic state in r²SCAN, but in the hybrids only at saddles with a narrow gap. \"HSE06, relaxed\" is no single point, but has each structure converged again in HSE06. At each charge DFT relaxed starting structures about the site, and for a full shell that stayed there a learned potential proposed more. The lowest form at the site was taken, which needn't be the lowest in the cell. Where hops were searched, it then settled, step by step, into any lower minimum that it reaches with its electrons kept, either over less than 0.2 eV or, if that minimum is no hop away, by a way no higher than its lowest hop. Values are for the settled form unless they say otherwise. Only intact H₂ was searched, and a split pair may lie lower. Its turning is treated as a harmonic vibration, which is crude in a wide void. A formation energy has the Fermi level at the conduction edge, counts O from ½O₂ and H from ½H₂ at rest, and has Kumagai and Oba's correction for a charge's images. A level (q/q′) is the Fermi level at which those charges tie. Levels are counted from the same method's conduction edge in the perfect cell, with its atoms at rest, so a negative one is in the gap and a positive one in the band. That edge is at Γ, from a 2×2×2 mesh. Electrons that spread over more than a quarter of the atoms are the band's, and give no value. Atoms' shares and charges, lengths and harmonic wavenumbers are r²SCAN's. A free energy adds the ideal gas and three modes for each atom that comes or goes, and no other change in the film's vibrations or edges. To see whether the glass itself had relaxed, each full shell's form was undone, with any missing O put back in the best of up to 25 holes. A form one hop away wasn't, and may include such a gain. It's the end of one of the lowest few hops, and others may end lower. In, Ga and Zn count as bonded to O within 2.65, 2.35 and 2.5 Å, and to H within 2.45, 2.2 and 2.25. A bond to O is broken or made if it passes that by 0.15 Å on both sides. Coordinates are in Å from the O, the vacant site, the H or the middle of two H.", "film's_making": "The film is modelled by 7 cubic, periodic and stoichiometric cells of 161 atoms, with no surface and no hydrogen of their own. A learned potential cooled each from a melt, at 10 K/ps from 1,900 to 700 K, at no pressure. 1 more of this film's cells was dropped for beginning to crystallise. r²SCAN relaxed the cells to zero pressure, though a cube keeps a shear stress of about 1 GPa, and aged them: it put a vacancy (neutral, and +2) or a proton at each O, or a hydride beside each metal atom, relaxed, undid that and relaxed again, and kept any form that was over 0.04 eV lower with no O–O or metal–metal bond. A wider search can still find lower ones. A sputtered or ALD film isn't made so, and its structure may differ.", "known_errors": "At 34 sites r²SCAN's search was repeated with twice the effort and another seed. Of their 60 forms, 49 kept their energy within 0.05 eV. Seven came out lower, by up to 0.4 eV (about 30% of r²SCAN's gap), and four higher, by up to 0.75. Forms in five compositions were relaxed again in cells eight times as large, in r²SCAN at the lower cutoff and with no new search. Some bare vacancies then gave their electrons to the band, and fell by 0.4 to 1.5 eV (30% of r²SCAN's gap or more), so the small cell can hold forms that a film wouldn't. They were all three neutral ones whose filled level lay within 0.3 eV of the conduction edge, three of 13 from there to 0.7, and seven of nine at +1 within 0.6, but none of 13 deeper forms. With electrons kept at the defect, 39 levels moved by 0.05 eV (root mean square; 4% of that gap), and 81 formation energies by 0.06, but 20 others, in which more than five atoms move over 0.5 Å, by 0.18 (15%). At the same structures, 16 r²SCAN levels differed in VASP by 0.04 eV, and 40 formation energies by 0.07 (root mean squares; 3 and 5% of the gap). From each method's conduction edge, 29 levels lay on average 0.57 eV higher in r²SCAN than in the RPA with G₀W₀'s edge, and 0.40 higher in HSE06 (19 and 14% of G₀W₀'s gap). DD-PBE0's and HISS's differed from the RPA's by 2 and 5% of it (root mean squares), though their gaps are 17% wider.", "lab_check": "We found no measured energy of H₂ in such a film, so that is unchecked. In crystalline ZnO, r²SCAN's harmonic H–H stretch was 1.4% under the one that measured lines imply.", "cell": {"atoms": "In28 Ga14 Zn28 O91", "side_Å": 12.82, "film's_density_g/cm³": 6.03}, "site": "cell 6, site 149, an O that was chosen beside its cell's widest void", "cell's_gap_eV": {"r²SCAN": 1.3, "HSE06": 2.38, "DD-PBE0": 3.22, "HISS": 3.32, "HSE06, relaxed": 2.44}, "charges": [{"charge": "0", "starting_structures": "33, of which 2 went to another place or bonding", "hydrogen_is": "one H on metal and a hydroxyl", "hydrogen": [{"nearest_O_Å": 0.981, "next_O_Å": 2.99, "between_those_O_Å": 3.13, "nearest_O's_metals": "In at 2.16 Å (5 O), In at 2.22 Å (5 O), Zn at 2.33 Å (5 O)", "other_H_Å": 1.684, "Bader_charge_e": 0.59}, {"nearest_O_Å": 2.607, "its_metals": "Zn at 1.58 Å (4 O)", "other_H_Å": 1.684, "Bader_charge_e": -0.41}], "from_the_chosen_site_Å": 3.43, "film's_change": {"furthest_move": "O by 0.55 Å", "move_over_0.5_Å": "2 O and 1 In", "bonds_made": "2 In–O"}, "atoms_within_3.5_Å_xyz": "H -0.72 0.12 -0.41; H 0.72 -0.12 0.41; O -1.42 -0.09 -1.08; Zn 2.00 0.55 1.07; O 2.53 1.46 -0.87; In -2.07 -2.17 -0.64; O 0.67 -2.93 0.97; In 2.35 0.00 -2.26; In -0.93 0.24 -3.15; O 0.75 1.49 2.89; O 1.77 -1.91 -2.19; Zn 1.02 -3.12 -0.90; O -2.95 -1.39 0.95; O 0.90 1.33 -3.01; O -2.45 2.34 0.61", "H's_wavenumbers_cm⁻¹": [3423, 1668, 939, 711, 569, 454], "formation_energy_eV": {"r²SCAN": -0.4, "HSE06": -0.32, "DD-PBE0": -0.33, "HISS": -0.33, "HSE06, relaxed": -0.33}, "to_add_for_a_free_energy_eV": {"for its H, against 0.05 bar of H₂": {"100 °C": 0.71}}}], "notes": ["At charge 0, it settled outside the places or the bonding that were searched, and the values are for where it went."], "note_on_the_runs": "A run of rough relaxations has up to four, with the time of all and the steps of the longest.", "run_times": ["rough r²SCAN relaxations of a search, in our DFT code, 13 runs (161 to 163 atoms): 39 to 402 s each on 8 vCPUs (AMD EPYC).", "relaxations with a learned potential, and not DFT (163 atoms): 6 s on one shared H100.", "r²SCAN relaxation and single point, in our DFT code, 2 runs (161 to 163 atoms): 192 to 313 s each on 8 vCPUs (AMD EPYC).", "single points in HSE06, DD-PBE0, HISS, with the search for lower states, in our DFT code, 2 runs (161 to 163 atoms): 44 to 62 s each on one H200.", "HSE06 relaxation and single point, in our DFT code, 2 runs (161 to 163 atoms): 20 to 34 s each on one H200.", "r²SCAN force constants by finite differences, in our DFT code (163 atoms): 553 s on 8 vCPUs (AMD EPYC).", "the molecule H₂ in each method, in our DFT code (2 atoms): 104 s on one H200.", "r²SCAN relaxation and single point, in our DFT code (161 atoms): 12 s on one H200.", "single points in r²SCAN, HSE06, DD-PBE0, HISS, with the search for lower states, in our DFT code (161 atoms): 153 s on one H200.", "single points in HSE06, with the search for lower states, in our DFT code (161 atoms): 38 s on one H200."]}